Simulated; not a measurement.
{"formula": "Co(VO)2(PO4)2", "space_group": "P2_1/c", "property": "Bader charges", "method": {"name": "r²SCAN+U (U = 2.3 eV on Co and 1 eV on V), with Bader's analysis of the density", "program": "our DFT code", "known_error": "In our tests on over 100 crystals, our DFT code's and VASP's mean charges of an element differed by 0.01 e in the median, and by about 0.3 e at most, in perchlorates, where our DFT code's match a calculation with all the electrons."}, "notes": ["Sites are numbered by element in the order of the structure's list, and are given only where an element's atoms differ by 0.05 e or more.", "A Bader charge is not an oxidation state: in a salt it's usually smaller, and in an alloy it also counts how the atoms share the space.", "Our own script averages the atoms' charges, and gives any maximum of the density on a bond between two like atoms of a non-metal or metalloid to those atoms.", "The remaining notes are on the crystal's structure and ground state.", "In our tests on oxides, the gap in r²SCAN with a U missed measured ones by 0.5 eV on average, and was about as often too wide as too narrow.", "r²SCAN+U can choose the wrong magnetic order, or give one to a crystal that really has none."], "structure": {"cell": {"a": 7.289, "b": 7.304, "c": 7.356, "beta": 119.97}, "sites": [["Co", "2a", 0, 0, 0], ["V", "4e", 0.2623, 0.2228, 0.4611], ["P", "4e", 0.252, 0.6234, 0.249], ["O", "4e", 0.0538, 0.7489, 0.1452], ["O", "4e", 0.2274, 0.0027, 0.9058], ["O", "4e", 0.2358, 0.1609, 0.2328], ["O", "4e", 0.2658, 0.5083, 0.0849], ["O", "4e", 0.4406, 0.7512, 0.3601]], "relaxed_in": "r²SCAN+U (U = 2.3 eV on Co and 1 eV on V)", "starting_structure": "a calculated one from the Materials Project"}, "values": {"mean_charges_e": {"Co": 1.49, "V": 2.24, "P": 3.9, "O": -1.38}, "charges_of_unlike_sites_e": {"O1": -1.49, "O2": -1.49, "O3": -0.99, "O4": -1.47, "O5": -1.45}, "mean_basin_volumes_Å3": {"Co": 9.2, "V": 7.2, "P": 2.8, "O": 14.1}}, "ground_state": {"method": "r²SCAN+U", "program": "our DFT code", "energy_above_hull_meV_per_atom": 0, "magnetic_order": "antiferromagnetic"}, "run_times": {"this_property": ["Our DFT code, r²SCAN+U single point with Bader charges (60 atoms, 72 k-points, spin-polarised): 3.9 min on 16 vCPUs (AMD EPYC)."]}}